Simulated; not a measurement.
{"formula": "C16H17ClO6", "space_group": "C2", "property": "relaxed structure and formation energy", "method": {"name": "r²SCAN+rVV10", "program": "dft", "known_error": "On molecular and organic crystals with hydrogen in our tests, none with a Hubbard U, it put 14 formation energies 0.1 eV per atom below their measured enthalpies, and made volumes 5% too small, on average. Its competing phases and elements may have used any of our builds. Put on one zero, their energies agreed within 0.13 meV per atom in nine of ten, but about one magnetic run in fifty ended in another state."}, "notes": ["The hull is built from a list of measured and predicted phases of these elements, in the same method. Most of those were relaxed by a learned potential and then loosely by DFT, which in a few left the potential's cell as it was.", "The formation energy leaves out zero-point energy, which matters with so much hydrogen.", "The cohesive energy is relative to free atoms, and not to free molecules.", "An organic compound can lie far above the hull and still keep, since its bonds change only over high barriers.", "The groups are judged by their atoms' distances, and leave out bonds to metals.", "A label such as C1 counts that element's sites, in the structure's order.", "The formation energy is relative to graphite, H₂ molecules, O₂ molecules and Cl₂ molecules.", "Our list of phases has no other structure of this formula, so none was compared.", "In a crystal of molecules, the gap in r²SCAN+rVV10 was typically 35 to 45% narrower than by G₀W₀ in our tests."], "values": {"formation_energy_eV_per_atom": -0.337, "energy_above_hull_meV_per_atom": 221, "cohesive_energy_eV_per_atom": 4.87, "band_gap_eV": 4.06, "gap_is_direct": true, "least_direct_gap_eV": 4.06, "density_g_per_cm3": 1.52, "volume_Å3_per_atom": 9.31, "magnetic_order": "none", "covalent_groups_of_non_metals_per_formula_unit": {"C16H17ClO6": 1}, "dimensions_of_bonding": 0, "is_polar": true, "nearest_neighbours_Å": {"H–O": 0.97, "C–H": 1.08, "C–O": 1.21, "C–C": 1.33, "C–Cl": 1.83}, "neighbours": {"C1 and C2": "1 H at 1.09 to 1.10 Å, 1 O at 1.41 to 1.45 Å and 2 C at 1.49 to 1.54 Å", "C3 and C9": "2 O at 1.21 to 1.35 Å and 1 C at 1.48 to 1.49 Å", "C4, C8, C11, C13, C14, C15 and C16": "1 H at 1.08 to 1.09 Å and 2 C at 1.33 to 1.49 Å (C–C–C 120 to 123°)", "C5": "3 H at 1.09 Å and 1 C at 1.49 Å", "C6": "1 O at 1.43 Å and 3 C (1 at 1.53 and 2 at 1.54 Å)", "C7": "2 H at 1.09 Å (110° apart), 1 O at 1.44 Å and 1 C at 1.53 Å (O–C–C 108°)", "C10": "1 H at 1.09 Å, 2 C at 1.49 and 1.54 Å (C–C–C 113°) and 1 Cl at 1.83 Å", "C12": "3 C (2 at 1.40 and 1 at 1.48 Å)", "H1 and H3": "1 O at 0.97 to 0.98 Å, facing 1 O at 1.78 Å (O–H···O 148 to 175°)", "H2, H4, H5, H6, H7, H8, H9, H10, H11, H12, H13, H14, H15, H16 and H17": "1 C at 1.08 to 1.10 Å", "O1 and O3": "1 H at 0.97 to 0.98 Å and 1 C at 1.41 to 1.43 Å", "O2 and O6": "2 C at 1.34 to 1.45 Å (116 to 118° apart)", "O4 and O5": "1 C at 1.21 to 1.22 Å", "Cl": "1 C at 1.83 Å"}, "lowest_mixture_of_other_formulas": [{"formula": "C", "share_of_atoms": 0.375}, {"formula": "(H3O)Cl·3H2O", "space_group": "P2_1", "share_of_atoms": 0.35, "formation_energy_eV_per_atom": -1.045, "structure_is_by_analogy": true}, {"formula": "H2O", "space_group": "R-3", "share_of_atoms": 0.15, "formation_energy_eV_per_atom": -1.067, "structure_is_from": "the Materials Project"}, {"formula": "CH4", "space_group": "I-43m", "share_of_atoms": 0.125, "formation_energy_eV_per_atom": -0.258, "structure_is_from": "the Materials Project"}], "energy_above_that_mixture_meV_per_atom": 221}, "structure": {"cell": {"a": 24.574, "b": 5.227, "c": 13.004, "beta": 116.92}, "sites": [["C", "4c", 0.0128, 0, 0.2172], ["C", "4c", 0.0445, 0.1509, 0.3288], ["C", "4c", 0.0701, 0.1157, 0.9613], ["C", "4c", 0.0555, 0.832, 0.1955], ["C", "4c", 0.0968, 0.3226, 0.049], ["C", "4c", 0.0827, 0.9635, 0.4258], ["C", "4c", 0.1082, 0.0907, 0.544], ["C", "4c", 0.1093, 0.7579, 0.2788], ["C", "4c", 0.1265, 0.7644, 0.6842], ["C", "4c", 0.1324, 0.8419, 0.4006], ["C", "4c", 0.1518, 0.3929, 0.8146], ["C", "4c", 0.1707, 0.5688, 0.7563], ["C", "4c", 0.1915, 0.2027, 0.8813], ["C", "4c", 0.2291, 0.5514, 0.7638], ["C", "4c", 0.2315, 0.8607, 0.1695], ["C", "4c", 0.25, 0.1878, 0.8898], ["H", "4c", -0.0138, 0.445, 0.624], ["H", "4c", 0.0239, 0.8857, 0.7805], ["H", "4c", 0.0048, 0.8182, 0.4079], ["H", "4c", 0.0402, 0.7646, 0.1078], ["H", "4c", 0.0687, 0.343, 0.0939], ["H", "4c", 0.0712, 0.1433, 0.5643], ["H", "4c", 0.0751, 0.2926, 0.3201], ["H", "4c", 0.0961, 0.5051, 1.0077], ["H", "4c", 0.1056, 0.4057, 0.8045], ["H", "4c", 0.1359, 0.2577, 0.5497], ["H", "4c", 0.1431, 0.271, 0.1106], ["H", "4c", 0.139, 0.6319, 0.2605], ["H", "4c", 0.154, 0.6853, 0.461], ["H", "4c", 0.177, 0.0644, 0.926], ["H", "4c", 0.1858, 0.8487, 0.1618], ["H", "4c", 0.219, 0.5402, 0.0573], ["H", "4c", 0.2432, 0.6868, 0.7175], ["O", "4c", -0.0003, 0.2713, 0.3513], ["O", "4c", 0.0154, 0.1843, 0.8755], ["O", "4c", 0.0457, 0.7534, 0.4267], ["O", "4c", 0.0757, 0.788, 0.6772], ["O", "4c", 0.0933, 0.9091, 0.9648], ["O", "4c", 0.1487, 0.9115, 0.6274], ["Cl", "4c", 0.1949, 0.0692, 0.4329]], "relaxed_in": "r²SCAN+rVV10", "before_relaxation": {"source": "a measured one from the Crystallography Open Database", "space_group": "C2", "cell": {"a": 24.924, "b": 5.337, "c": 13.508, "beta": 117.12}, "sites": [["C", "4c", 0.0197, 0, 0.2254], ["C", "4c", 0.0475, 0.1324, 0.3366], ["C", "4c", 0.0614, 0.1384, 0.945], ["C", "4c", 0.064, 0.856, 0.2045], ["C", "4c", 0.0865, 0.3534, 0.0225], ["C", "4c", 0.0857, 0.9442, 0.4264], ["C", "4c", 0.1067, 0.0549, 0.5428], ["C", "4c", 0.1169, 0.7836, 0.2851], ["C", "4c", 0.1236, 0.7236, 0.6731], ["C", "4c", 0.1375, 0.8504, 0.4043], ["C", "4c", 0.1497, 0.3672, 0.8023], ["C", "4c", 0.1688, 0.5469, 0.7511], ["C", "4c", 0.1902, 0.1951, 0.8752], ["C", "4c", 0.2291, 0.5531, 0.7726], ["C", "4c", 0.2308, 0.8832, 0.1541], ["C", "4c", 0.2499, 0.2044, 0.8972], ["H", "4c", 0.0106, 0.3667, 0.6696], ["H", "4c", 0.0115, 0.8909, 0.7746], ["H", "4c", 0.0166, 0.7657, 0.4036], ["H", "4c", 0.0537, 0.8128, 0.1313], ["H", "4c", 0.065, 0.3739, 0.0636], ["H", "4c", 0.0719, 0.089, 0.5567], ["H", "4c", 0.0728, 0.2728, 0.3375], ["H", "4c", 0.083, 0.503, 0.9814], ["H", "4c", 0.1092, 0.3656, 0.7876], ["H", "4c", 0.1285, 0.2097, 0.5507], ["H", "4c", 0.1279, 0.3273, 0.0735], ["H", "4c", 0.1435, 0.6875, 0.2689], ["H", "4c", 0.154, 0.7007, 0.4502], ["H", "4c", 0.1779, 0.0722, 0.9085], ["H", "4c", 0.1914, 0.8863, 0.1404], ["H", "4c", 0.2232, 0.5916, 0.054], ["H", "4c", 0.243, 0.67, 0.7395], ["O", "4c", 0.0008, 0.2259, 0.3597], ["O", "4c", 0.0078, 0.1942, 0.8584], ["O", "4c", 0.0517, 0.7242, 0.418], ["O", "4c", 0.0716, 0.7307, 0.6564], ["O", "4c", 0.085, 0.9395, 0.9571], ["O", "4c", 0.1468, 0.8778, 0.6237], ["Cl", "4c", 0.1966, 0.0881, 0.4439]]}}, "measured": ["Measured at 150 K: a = 24.924 Å, b = 5.337 Å, c = 13.508 Å and β = 117.12° (Auranwiwat et al., Journal of natural products, 2019; COD 1552603). The relaxed volume is 6.9% smaller. In the measured cell, the relaxed fractional coordinates put the farthest atom 0.75 Å from its measured place."], "notes_on_the_results": {"notes": ["DFT reaches this structure both by itself and after a learned potential has taken the relaxation's first steps. No distortion of lower symmetry was looked for, except any that an order of spins or orbitals brings, so the crystal may be unstable against one.", "Its volume ends 7% smaller than in the measured structure from which it began. The calculation leaves out thermal and zero-point expansion.", "The strongest bonds, judged by their lengths, form separate C₁₆H₁₇O₆Cl groups, and the shortest contact between those is H–O at 1.78 Å. Between atoms other than H it is O–O at 2.67 Å.", "No moments survive from a start with parallel spins.", "The band gap is direct, at Γ."]}, "run_times": {"relaxation_and_ground_state": ["The learned potential PET-MAD, first guess at the structure, which DFT may not use (80 atoms): 1.9 min on 4 vCPUs (AMD EPYC).", "r²SCAN+rVV10 single point, 2 runs (80 atoms, 15 k-points, spin-polarised): 39 to 42 s each on 16 vCPUs (Intel Xeon).", "r²SCAN+rVV10 relaxation, 4 runs (80 atoms): from 23 s (60 k-points, 2 steps) to 1.7 min (15 k-points, 15 steps) on 16 vCPUs, summing to 3.4 min.", "r²SCAN+rVV10 single point with band energies, 2 runs (80 atoms, 20 k-points): 20 s (bands at 6 k-points) and 68 s (bands at 44 k-points) on 16 vCPUs (Intel Xeon).", "Together these used 1.8 vCPU-hours."]}}